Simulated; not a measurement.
{"formula": "HfRhSi2", "space_group": "Cmcm", "property": "relaxed structure and formation energy", "method": {"name": "r²SCAN", "program": "dft", "known_error": "On alloys and other crystals with few anions or none in our tests, it missed measured formation enthalpies by 0.05 eV per atom and volumes by 1.5% on average. Its competing phases and elements may have used any of our builds. Put on one zero, their energies agreed within 0.13 meV per atom in nine of ten, but about one magnetic run in fifty ended in another state."}, "notes": ["A learned potential took the relaxation's first steps, and DFT finished it. No distortion of lower symmetry was looked for, except any that an order of spins or orbitals brings, so the crystal may be unstable against one.", "The values with spin–orbit coupling rest on a further run, with no atom moved. All the others leave it out.", "The hull is built from a list of measured and predicted phases of these elements, in the same method. Most of those were relaxed by a learned potential and then loosely by DFT, which in a few left the potential's cell as it was.", "In our tests the cohesive energies of 22 transition metals missed by 0.4 eV per atom on average, and a compound carries its elements' errors in proportion.", "The states at the Fermi level are averaged over about 0.1 eV.", "A label such as Si1 counts that element's sites, in the structure's order.", "The formation energy is relative to hcp Hf, fcc Rh and diamond Si.", "Our list of phases has no other structure of this formula, so none was compared."], "structure": {"cell": {"a": 3.598, "b": 17.993, "c": 3.871}, "sites": [["Hf", "4c", 0, 0.0836, 0.25], ["Rh", "4c", 0, 0.3338, 0.25], ["Si", "4c", 0, 0.4627, 0.25], ["Si", "4c", 0, 0.7457, 0.25]], "relaxed_in": "r²SCAN", "before_relaxation": {"source": "a calculated one from the Alexandria database", "space_group": "Cmcm", "cell": {"a": 3.576, "b": 18.071, "c": 3.931}, "sites": [["Hf", "4c", 0, 0.0844, 0.25], ["Rh", "4c", 0, 0.3345, 0.25], ["Si", "4c", 0, 0.464, 0.25], ["Si", "4c", 0, 0.7442, 0.25]]}}, "values": {"formation_energy_eV_per_atom": -0.754, "energy_above_hull_meV_per_atom": 101, "cohesive_energy_eV_per_atom": 6.04, "band_gap_eV": 0.0, "states_at_fermi_level_per_eV_per_atom": 0.47, "unenhanced_sommerfeld_coefficient_mJ_per_K2_per_mol_of_atoms": 1.1, "density_g_per_cm3": 8.95, "volume_Å3_per_atom": 15.66, "magnetic_order": "none", "formation_energy_with_spin_orbit_eV_per_atom": -0.752, "band_gap_with_spin_orbit_eV": 0.0, "states_at_fermi_level_with_spin_orbit_per_eV_per_atom": 0.46, "dimensions_of_bonding": 3, "is_polar": false, "nearest_neighbours_Å": {"Rh–Si": 2.32, "Hf–Si": 2.77}, "neighbours": {"Hf": "8 Si (4 at 2.77, 2 at 2.82 and 2 at 3.43 Å), 4 Rh at 3.03 Å and 4 Hf (2 at 3.58 and 2 at 3.60 Å)", "Rh": "5 Si (1 at 2.32, 2 at 2.40 and 2 at 2.41 Å) and 4 Hf at 3.03 Å", "Si1": "1 Rh at 2.32 Å, 2 Si at 2.35 Å and 6 Hf (4 at 2.77 and 2 at 2.82 Å)", "Si2": "4 Rh (2 at 2.40 and 2 at 2.41 Å), 4 Si at 2.65 Å and 2 Hf at 3.43 Å"}, "shortest_distances_of_other_pairs_Å": {"Rh–Rh": 3.6}, "lowest_mixture_of_other_formulas": [{"formula": "Rh3Si4", "space_group": "Pnma", "share_of_atoms": 0.438, "formation_energy_eV_per_atom": -0.739, "structure_is_from": "the Materials Project"}, {"formula": "HfSi", "space_group": "Pnma", "share_of_atoms": 0.375, "formation_energy_eV_per_atom": -0.857, "structure_is_from": "the Materials Project"}, {"formula": "HfRhSi", "space_group": "Pnma", "share_of_atoms": 0.188, "formation_energy_eV_per_atom": -1.12, "structure_is_from": "the Materials Project"}], "energy_above_that_mixture_meV_per_atom": 101}, "notes_on_the_results": {"notes": ["No lower state came from starting with parallel or opposed spins."]}, "run_times": {"relaxation_and_ground_state": ["The learned potential PET-MAD, first guess at the structure, which DFT may not use (8 atoms): 12 s on 4 vCPUs (Intel Xeon).", "r²SCAN single point, 7 runs (8 atoms): from 13 s (240 k-points, light settings) to 34 s (240 k-points, spin-polarised, light settings) on 4 vCPUs (Intel Xeon), summing to 2.8 min.", "r²SCAN single point, 4 runs (16 atoms, 120 k-points, spin-polarised, light settings): 6 to 19 s each on 16 vCPUs, summing to 45 s.", "r²SCAN relaxation (8 atoms, 384 k-points, 8 steps): 14 s on 16 vCPUs (Intel Xeon).", "r²SCAN single point with band energies (8 atoms, 432 k-points, bands at 292 k-points): 13 s on 16 vCPUs (Intel Xeon).", "r²SCAN single point with density of states (8 atoms, 216 k-points, 1,728-point k-mesh for the density of states): 7 s on 16 vCPUs (Intel Xeon).", "r²SCAN+SOC single point with density of states (8 atoms, 216 k-points, 1,728-point k-mesh for the density of states): 26 s on 16 vCPUs (Intel Xeon).", "Together these used 40 vCPU-minutes."]}}